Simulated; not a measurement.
{"title": "A matched pair for the selective deposition of Mo: Mo(cht)(CO)₃, with no inhibitor, on oxidised Ru and on SiO₂", "precursor": "Mo(cht)(CO)₃ [tricarbonyl(cycloheptatriene)molybdenum]", "co-reactant": "H₂ [hydrogen]", "series": ["Selective deposition: Mo(cht)(CO)₃ [tricarbonyl(cycloheptatriene)molybdenum], with no inhibitor, on two surfaces. The first is each member in turn, and the second is amorphous SiO₂ with 4.1 OH per nm²", "Selective deposition: each precursor, with no inhibitor, on two surfaces. The first is a disordered RuO₂ layer on Ru(0001), with 3.8 OH per nm² (a model of ruthenium's native oxide), and the second is amorphous SiO₂ with 4.1 OH per nm²"], "method": "Plane-wave PAW DFT, on periodic slabs. Learned potentials quenched any glass and proposed the poses and paths, and r²SCAN+rVV10 refined the lowest, so it gives the structures, bond lengths and charges. The other functionals' energies are single points on those structures, with hybrids only where the slab has a gap. A lower pose or path may exist, and only a few sorts of first reaction were searched.", "known_errors": "Such calculations failed our test of whether they predict a measured selectivity. A kinetic rule, which we fixed beforehand, turned their energies into a call of growth on one surface, on the other, or with no selectivity. It was right for 22 of 50 published cases (44%), where always saying “no selectivity” is right for 25. Of the 25 selective cases it got 6 and had 3 backwards, and it called 9 of the other 25 selective. Where all the functionals agreed it was right for 19 of 38. On 24 further cases it got 11, as does that same guess. This tests the slabs, the energies and that rule together, and says nothing of any one energy's accuracy. The simpler comparisons of rates that are given here weren't tested themselves, and neither they nor the methods' agreement should be read as a forecast of whether or where a film grows. Each surface is one small, ideal patch, which is taken to stay as it is. A rate is that of the most reactive site that was found, however scarce, so a face with few such sites can seem as reactive as one with many. Steps, grain boundaries, dirt, later reactions, the precursor's decomposition in the gas and the growth of nuclei are left out, so a ratio of first steps' rates isn't a film's selectivity. This method's transition states missed our check against measurements: r²SCAN+rVV10 put 18 of 19, mostly of small molecules on silicon and metals, lower against the gas than experiments do, and was off by 0.38 eV on average (76% of their mean size, or 3.7 decades in a rate at 250 °C), and rev-vdW-DF2 by 0.30 eV (59%). A second check judged r²SCAN+rVV10's mean errors by pass marks that we fixed beforehand. Its measurements are mostly of small molecules, and its desorptions mostly of weakly bound ones, near 200 K. The 55 free-energy barriers to desorption from metals were 22% off, mostly too high, which passes, but is no better than guessing one value for all (rev-vdW-DF2 was 30% off, mostly too low, and misses). Without Au and Ag r²SCAN+rVV10's error is 32%, which would miss. The 31 on bare oxides and graphite were 18% off, which passes (rev-vdW-DF2 was 29% off, and misses). The 20 prefactors of desorption were 1.5 decades off, mostly too high, which only just passes, but is no better than guessing one value for all. The 16 free-energy barriers to a first reaction on metals were 26% off, mostly too low, which misses (rev-vdW-DF2 was 26% off, mostly too low, and misses). The 14 free-energy barriers to a layer's decomposition on metals were 51% off, mostly too high, which misses, and is no better than guessing one value for all (rev-vdW-DF2 was 50% off, and misses). The worst was four times too high, in a perfect layer that left its fragments no free site, and 3 more layers gave no value. The 10 chances that a precursor reacts at a collision were 4.2 decades off, too high in 8, which misses, and is no better than guessing one value for all (rev-vdW-DF2 was 4.0 decades off, too high in 8, and misses). About half of those references are our estimates from the dose that saturates a face, whereas the calculation is for its best site. The 12 chances that H₂ or CH₄ reacts at a collision with a metal were 1.6 decades off, too high in 12, which passes (rev-vdW-DF2 was 1.0 decades off, too high in 10, and passes). The 43 full layers' densities were 27% off, which misses. On metals the outcome was right for 42 of 43 molecules that react on heating, and 18 of 27 that leave whole, which misses. Another 5 of its slowest cases hadn't ended. No rate was checked for a precursor of Mo, Ru or Hf, on a native oxide, or for any precursor on a layer. The SiO₂ slab isn't in its lowest form. The values here count from the slab as it was prepared, unless they say otherwise.", "definitions": "Energies are electronic ones, in eV, with no zero-point term. A binding energy, a top and a reaction energy count from the surface and the molecule apart, and are negative where they lie lower. A reaction's top is its highest saddle, or what stands in for one, and its products may lie higher still. Its barrier is that top above the whole molecule's bound state, as it's given. No barrier was searched between that state and the gas or a path's start, so the desorption barrier is taken as the binding's size. A reaction's values are those of the site where its path was followed, and its product may lie lower at another. A table of the fastest reaction's rates takes each method's own fastest at each temperature. A star marks what is bound to the surface, and ·H a molecule or ligand that has taken up a hydrogen.", "rates": {"about": "Rates are by transition-state theory, from each named method's energies on r²SCAN+rVV10's structures, with a value for each temperature. The spread is the range of the methods' logarithms. rev-vdW-DF2 and optB88-vdW are close kin, so their agreement shows little. Gases are ideal, with their translation, rigid rotation, symmetry number and spin. Calculated vibrations are r²SCAN+rVV10's harmonic ones, of the whole molecule and of the surface's light atoms that it engages. A small imaginary one counts as real, and any under 50 cm⁻¹ is raised to that. Estimated vibrations come from a rule of ours, which turns a gas's rigid motions into soft vibrations and is fitted to calculated ones, so their prefactors are only typical ones. On 919 calculated states, most of them outside that fit, it misses the free energy's thermal part by 12% on average (about 13-fold in a rate at 280 °C), and by far more with bulky ligands, so it's shifted to match a like calculated state where there is one. Where H₂ meets a precursor's fragment, the estimate for a top or an added product is instead the median of the like calculated ones, which misses those by 7% on average. Every site is taken to cover 0.2 nm², to match the calculated one, to ignore its neighbours and to trap each molecule that strikes it while it's empty. Desorption follows from that by detailed balance. “At once” marks a constant over kT/h, about 10¹³ s⁻¹, where this theory fails and no spread is given. A reaction's rate is how fast an unreacted site is converted for good, if that were its only reaction. A product can fall back until its by-product leaves, or until a further step uses it up, which is assumed to take a second. Only the time that a site spends unreacted is counted, so a rate can exceed that step's. The rate includes the wait for a molecule, so it can't exceed the collisions, and methods that all reach that limit may still differ on the barrier. Tunnelling, other conformers and a weakly bound molecule's free gliding are left out, so the spread isn't the whole error. These are single steps on an ideal face, and not rates of growth.", "celsius": [150, 250, 350], "pressures_Pa": {"precursor": 10, "co-reactant": 100}}, "surfaces": {"oxidised Ru": {"is": "a disordered RuO₂ layer on Ru(0001), with 3.8 OH per nm² (a model of ruthenium's native oxide)", "note": "This is one patch of 1.6 nm², whose sites differ from each other and from other patches', and it has many forms of much the same energy. Its thickness and oxygen content were set, and not calculated. In r²SCAN+rVV10 some of its Ru have weak moments, which weren't checked against a measurement.", "work_function_eV": {"r²SCAN+rVV10": 5.54}}, "SiO₂": {"is": "amorphous SiO₂ with 4.1 OH per nm²", "note": "This is one patch of 1.5 nm² of one glass, whose sites differ from each other and from other patches'. It has strained small rings, and hollows about 5 Å deep.", "slab's_band_edges_from_the_vacuum_eV": {"r²SCAN+rVV10": {"highest_filled": -8.15, "lowest_empty": -1.93}, "HSE06-D3(BJ)": {"highest_filled": -9.09, "lowest_empty": -1.75}}}}, "precursor_on_the_clean_surfaces": {"oxidised Ru": {"cell": "1.57 nm², 132 atoms before the gas, 1×1 k-points and 540 eV", "doubts": ["Some of these results are doubtful; see the notes after them."], "whole_molecule": {"held_by": "1 bond between its O and the face's Ru and 1 hydrogen bond between its O and the face's H", "shortest_distances_Å": {"its O to the face's Ru": 2.34, "its O to the face's H": 2.18}, "bader_charge_of_the_bound_molecule_e": 0.09, "binding_energy_eV": {"r²SCAN+rVV10": -1.26, "rev-vdW-DF2": -0.91, "optB88-vdW": -1.18, "spread": "0.35 eV (28%)"}, "vibrations": "calculated", "desorption": {"log10_prefactor_per_second_at_250_C": 18.6, "log10_rate_constant_per_second": {"r²SCAN+rVV10": [5.0, 7.6, 9.3], "rev-vdW-DF2": [9.1, 10.9], "optB88-vdW": [5.9, 8.3, 10.0]}}}, "fastest_reaction_by_r²SCAN+rVV10_at_250_C": {"equation": "Mo(cht)(CO)₃ → Mo(cht)(CO)₂* + CO", "doubts": ["Some of these results are doubtful; see the notes after them."], "sort": "loss of its CO to the gas", "lengths_at_its_top_Å": {"Mo–C, parting": 3.15, "Mo–O, forming": 2.01}, "barrier_eV": "Its top lies below the bound state that is given.", "top_eV": {"r²SCAN+rVV10": -1.52, "rev-vdW-DF2": -0.95, "optB88-vdW": -1.25, "spread": "0.57 eV (38%)"}, "reaction_energy_with_the_by_product_in_the_gas_eV": {"r²SCAN+rVV10": -1.6, "rev-vdW-DF2": -1.26, "optB88-vdW": -1.42, "spread": "0.34 eV (21%)"}, "desorption_barrier_of_the_by_product_eV": {"r²SCAN+rVV10": 0.16, "rev-vdW-DF2": -0.07, "optB88-vdW": 0.08, "spread": "0.23 eV (144%)"}, "vibrations": "calculated", "notes_on_the_results": {"doubts": ["One of its bonds parts where no saddle was located, so its saddle is that of another stage.", "Its saddle is very loose, or another motion's."]}}, "log10_rate_of_the_fastest_reaction_per_site_per_second": {"r²SCAN+rVV10": [4.2, 4.1, 4.1], "rev-vdW-DF2": [4.2, 4.1, 3.9], "optB88-vdW": [4.2, 4.1, 4.1], "spread": [0.0, 0.0, 0.2]}, "other_reactions": [{"equation": "Mo(cht)(CO)₃ → Mo(CO)₃* + cht*", "doubts": ["Some of these results are doubtful; see the notes after them."], "r²SCAN+rVV10": {"top_eV": -0.59, "reaction_energy_eV": -1.33}, "notes_on_the_results": {"doubts": ["At 250 °C its product mostly falls back.", "Another proposed path, which might be lower, came to nothing in DFT.", "One of its bonds parts where no saddle was located, so its saddle is that of another stage."]}}, {"equation": "Mo(cht)(CO)₃ → Mo(cht)(CO)₂* + CO*", "doubts": ["Some of these results are doubtful; see the notes after them."], "r²SCAN+rVV10": {"top_eV": -0.42, "reaction_energy_eV": -1.51}, "notes_on_the_results": {"doubts": ["At 250 °C its product mostly falls back.", "Its reaction energy is that of a lower form of the product, to which no way was calculated."]}}], "notes_on_the_results": {"doubts": ["One of its paths starts from a minimum at about -1.9 eV in r²SCAN+rVV10, which lies below the bound molecule but wasn't counted as whole. A molecule that settles there is held more firmly, and may face higher barriers, than is given.", "It isn't taken as the bound molecule, as a reaction's path opens such a bond on its way. That can be easy, and a molecule that settles in that pose is held more firmly, and may face higher barriers, than is given."]}}, "SiO₂": {"cell": "1.45 nm², 101 atoms before the gas, 1×1 k-points and 540 eV", "doubts": ["The loss of its triene wasn't among the sorts that were searched, and might be faster than any that is given."], "whole_molecule": {"held_by": "2 hydrogen bonds between its O and the face's H", "shortest_distances_Å": {"its O to the face's H": 1.8}, "its_most_stretched_bond": "Mo–C, by 3%", "bader_charge_of_the_bound_molecule_e": 0.03, "binding_energy_eV": {"r²SCAN+rVV10": -1.15, "rev-vdW-DF2": -1.04, "optB88-vdW": -1.39, "HSE06-D3(BJ)": -1.27, "ωB97M-V": -1.16, "spread": "0.35 eV (30%)"}, "vibrations": "calculated", "desorption": {"log10_prefactor_per_second_at_250_C": 19.2, "log10_rate_constant_per_second": {"r²SCAN+rVV10": [6.8, 9.2, 10.8], "rev-vdW-DF2": [8.1, 10.3, 11.7], "optB88-vdW": [4.0, 6.9, 8.8], "HSE06-D3(BJ)": [5.3, 8.0, 9.8], "ωB97M-V": [6.7, 9.1, 10.7], "spread": [4.1, 3.4, 2.9]}}}, "fastest_reaction_by_r²SCAN+rVV10_at_250_C": {"equation": "O–H* + Mo(cht)(CO)₃ → O–Mo(CO)₃(cht·H)*", "doubts": ["Some of these results are doubtful; see the notes after them."], "sort": "addition of the face's O–H to its cht ligand and its Mo", "lengths_at_its_top_Å": {"O–H, parting": 1.39, "Mo–O, forming": 3.32}, "bader_charge_of_the_gas's_atoms_at_its_end_e": 0.75, "barrier_eV": {"rev-vdW-DF2": 1.09, "optB88-vdW": 1.13, "HSE06-D3(BJ)": 1.25, "ωB97M-V": 1.19}, "top_eV": {"r²SCAN+rVV10": 0.05, "rev-vdW-DF2": 0.05, "optB88-vdW": -0.26, "HSE06-D3(BJ)": -0.03, "ωB97M-V": 0.03, "spread": "0.31 eV"}, "reaction_energy_eV": {"r²SCAN+rVV10": -1.12, "rev-vdW-DF2": -1.01, "optB88-vdW": -1.33, "HSE06-D3(BJ)": -1.15, "ωB97M-V": -1.28, "spread": "0.32 eV (29%)"}, "vibrations": "calculated", "log10_prefactor_per_second_at_250_C": 13.8, "notes_on_the_results": {"doubts": ["By r²SCAN+rVV10 at 250 °C its product mostly falls back, so its rate rests on the assumed further step, and would be higher if that is quicker.", "A path with a saddle 0.14 eV lower was passed over, for its poorer product or its other stages."]}}, "log10_rate_of_the_fastest_reaction_per_site_per_second": {"r²SCAN+rVV10": [-2.2, -4.4, -5.9], "rev-vdW-DF2": [-3.4, -5.5, -6.8], "optB88-vdW": [0.0, -2.3, -4.2], "HSE06-D3(BJ)": [-1.8, -4.1, -5.7], "ωB97M-V": [-1.5, -2.8, -4.5], "spread": [3.4, 3.2, 2.6]}, "other_reactions": [{"equation": "Mo(cht)(CO)₃ → Mo(cht)(CO)₂* + CO", "r²SCAN+rVV10": {"top_eV": 0.68, "reaction_energy_with_the_by_product_in_the_gas_eV": 0.73}}]}}, "co_reactant_on_the_clean_surface": {"oxidised Ru": {"cell": "1.57 nm², 132 atoms before the gas, 1×1 k-points and 540 eV", "whole_molecule": {"held_by": "no bond or hydrogen bond, going by distances", "shortest_distances_Å": {"its H to the face's Ru": 1.98}, "its_most_stretched_bond": "H–H, by 6%", "bader_charge_of_the_bound_molecule_e": 0.08, "binding_energy_eV": {"r²SCAN+rVV10": -0.27, "rev-vdW-DF2": -0.15, "optB88-vdW": -0.15, "spread": "0.12 eV (44%)"}, "vibrations": "calculated", "desorption": {"log10_rate_constant_per_second": {"r²SCAN+rVV10": ["at once", "at once", "at once"], "rev-vdW-DF2": ["at once", "at once", "at once"], "optB88-vdW": ["at once", "at once", "at once"]}}}, "fastest_reaction_by_r²SCAN+rVV10_at_250_C": {"equation": "OH* + H₂ → H* + H₂O", "sort": "condensation of its H–H with the face's O–H group", "lengths_at_its_top_Å": {"H–H, parting": 0.86, "H–O, forming": 1.56, "Ru–H, forming": 1.87}, "barrier_eV": {"r²SCAN+rVV10": 0.54, "rev-vdW-DF2": 0.55, "optB88-vdW": 0.61, "spread": "0.07 eV (13%)"}, "top_eV": {"r²SCAN+rVV10": 0.27, "rev-vdW-DF2": 0.4, "optB88-vdW": 0.46, "spread": "0.19 eV (70%)"}, "reaction_energy_with_the_by_product_in_the_gas_eV": {"r²SCAN+rVV10": 0.39, "rev-vdW-DF2": 0.43, "optB88-vdW": 0.5, "spread": "0.11 eV (28%)"}, "desorption_barrier_of_the_by_product_eV": {"r²SCAN+rVV10": 1.27, "rev-vdW-DF2": 1.13, "optB88-vdW": 1.16, "spread": "0.14 eV (11%)"}, "vibrations": "calculated", "log10_prefactor_per_second_at_250_C": 12.2}, "log10_rate_of_the_fastest_reaction_per_site_per_second": {"r²SCAN+rVV10": [-0.8, 0.0, 0.5], "rev-vdW-DF2": [-2.4, -1.3, -0.6], "optB88-vdW": [-3.0, -1.8, -1.0], "spread": [2.2, 1.8, 1.5]}, "other_reactions": [{"equation": "H₂ → H* + H*", "r²SCAN+rVV10": {"top_eV": -0.2, "reaction_energy_eV": -0.72}, "notes_on_the_results": {"doubts": ["At 250 °C its product mostly falls back."]}}]}}, "co_reactant_on_what_the_precursor_leaves_at_250_C": {"oxidised Ru": {"the_fragment": "It's the product of Mo(cht)(CO)₃ → Mo(cht)(CO)₂* + CO. The fragment is taken as given. By r²SCAN+rVV10 at 250 °C and 10 Pa it forms at 10^4.1 s⁻¹ for each site. That first reaction has doubts of its own. An atom that is called the face's may be the fragment's.", "cell": "1.57 nm², 152 atoms before the gas, 1×1 k-points and 540 eV", "whole_molecule": {"held_by": "no bond or hydrogen bond, going by distances", "shortest_distances_Å": {"its H to the face's Ru": 1.97}, "its_most_stretched_bond": "H–H, by 6%", "bader_charge_of_the_bound_molecule_e": 0.06, "binding_energy_eV": {"r²SCAN+rVV10": -0.2, "rev-vdW-DF2": -0.08, "optB88-vdW": -0.09, "spread": "0.12 eV (60%)"}, "vibrations": "calculated", "desorption": {"log10_rate_constant_per_second": {"r²SCAN+rVV10": ["at once", "at once", "at once"], "rev-vdW-DF2": ["at once", "at once", "at once"], "optB88-vdW": ["at once", "at once", "at once"]}}}, "fastest_reaction_by_r²SCAN+rVV10_at_250_C": {"equation": "Mo(cht)(CO)₂* + H₂ → MoH(CO)₂(cht·H)*", "doubts": ["Some of these results are doubtful; see the notes after them."], "sort": "transfer of its hydrogen to the fragment's cht", "lengths_at_its_top_Å": {"H–H, parting": 1.11, "H–C, forming": 1.48, "Mo–H, forming": 1.74}, "bader_charge_of_the_gas's_atoms_at_its_end_e": -0.15, "vibrations": "calculated", "log10_prefactor_per_second_at_250_C": 12.2, "notes_on_the_results": {"doubts": ["By r²SCAN+rVV10 at 250 °C its product mostly falls back, so its rate rests on the assumed further step, and would be higher if that is quicker."]}}, "other_reactions": [{"equation": "Mo(cht)(CO)₂* + H₂ → MoH(cht)(CO)₂* + H*, with that H on an atom that held the fragment", "notes_on_the_results": {"doubts": ["At 250 °C its product mostly falls back.", "A path with a saddle 0.32 eV lower was passed over, for its poorer product or its other stages."]}}, {"equation": "Mo(cht)(CO)₂* + H₂ → Mo(cht)(CO)(H₂)* + CO, with the co-reactant's H–H bond parted", "doubts": ["Some of these results are doubtful; see the notes after them."], "notes_on_the_results": {"doubts": ["Another proposed path, which might be lower, came to nothing in DFT.", "Its saddle is very loose, or another motion's.", "Bonds other than its own changed too, and the energies include that."]}}, {"equation": "Mo(cht)(CO)₂* + H₂ → Mo(cht)(CO)₂(H₂), which leaves the face", "notes_on_the_results": {"doubts": ["No path was found."]}}]}}, "comparison": {"about": "These are calculated steps on ideal slabs, and no forecast of whether or where a film grows, even where the methods agree. A rule that we built on such steps called 22 of 50 published cases of selective deposition rightly (44%), where always saying “no selectivity” gets 25. What follows comes from the same states as the rates above. The precursor's uptake is how often an empty site gains it for at least a second. Where the bound molecule stays that long, every collision is assumed to count, less any that a calculated saddle before that state turns back. Otherwise it's the collisions times the chance of its likeliest reaction that leaves its central atom there. It has a range where a product can fall back or carry that atom off, or where the whole molecule, if it ignored its neighbours, would fill most sites but leaves within a second, as the further step that uses that state up takes a second or no time. Where r²SCAN+rVV10 has a by-product leave within that second, its calculated exit is the further step, and gives no range.", "log10_of_the_precursor's_uptake_on_oxidised Ru_over_that_on_SiO₂": {"r²SCAN+rVV10": [6.4, "5.8 to 8.5", "5.7 to 10.0"], "rev-vdW-DF2": ["5.8 to 7.6", "5.8 to 9.6", "5.5 to 10.7"], "optB88-vdW": ["0.0 to 3.7", "2.8 to 6.5", "3.2 to 8.3"], "spread": [6.4, 3.1, 2.5]}, "at_250_C": "By r²SCAN+rVV10, on oxidised Ru the precursor is taken up by reacting (Mo(cht)(CO)₃ → Mo(cht)(CO)₂* + CO), at about 10^4 s⁻¹. On oxidised Ru part of that reaction's way has no calculated top, so the rate may be too high. On SiO₂ the precursor is taken up by reacting (O–H* + Mo(cht)(CO)₃ → O–Mo(CO)₃(cht·H)*), at about 10^-4 s⁻¹, or at about 10^-2 s⁻¹ if that product, which can fall back, is used up at once. On SiO₂ that reaction may have an easier way than the one that is given, so the rate may be too low. Its calculated uptake is at least tenfold faster on oxidised Ru by all 3 methods."}, "run_times": {"about": "Measured hours of all the calculations that this pair draws on, most of which other records share. A card is a GPU.", "programs": ["dft", "dft", "PET-MAD-S 1.6.0", "PET-OMat-S 1.0.0", "dft-python", "dft-python", "simple-dftd3 1.7"], "r²SCAN+rVV10": {"core_hours": 6241.06, "card_hours": 0.8}, "rev-vdW-DF2": {"core_hours": 168.03}, "optB88-vdW": {"core_hours": 227.2}, "HSE06-D3(BJ)": {"core_hours": 26.84, "card_hours": 0.04}, "ωB97M-V": {"core_hours": 121.61, "card_hours": 0.1}, "searches, and other runs": {"core_hours": 1688.15, "card_hours": 0.26}}}